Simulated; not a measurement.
{"formula": "NdVGe3", "space_group": "P6_3/mmc", "property": "magnetic moments under pressure", "method": {"name": "r²SCAN, from cells of slightly less and more volume with the shape and atoms relaxed, at 0 K", "program": "our DFT code", "known_error": "In our tests of r²SCAN on three strongly magnetic metals, the net moment's fall with pressure was within 12% of the measured one in two of them, but three times too small in YFe₂, and in 29 crystals whose d ln m/d ln V was 1 or more, another meta-GGA found no magnetic order in half, and typically differed by a factor of two in the rest; none of those tests used our PAW files with 4f in the core."}, "notes": ["The remaining notes are on the crystal's structure and ground state.", "Nd is calculated as trivalent, with its 4f electrons held in the core, so their moment and levels are left out. Its PAW file is pslibrary's, regenerated with an added f projector that was set by agreement with VASP.", "r²SCAN can give a metal moments that are too large, or that the real one lacks, and can choose the wrong order."], "structure": {"cell": {"a": 6.216, "c": 5.746}, "sites": [["Nd", "2c", "1/3", "2/3", 0.25], ["V", "2a", 0, 0, 0], ["Ge", "6h", 0.8029, 0.6058, 0.25]], "relaxed_in": "r²SCAN", "starting_structure": "a calculated one from the Materials Project"}, "values": {"log_moment_slope_with_log_volume": 2.28, "hydrostatic_bulk_modulus_GPa": 92.5}, "ground_state": {"method": "r²SCAN", "program": "our DFT code", "energy_above_hull_meV_per_atom": 0, "magnetic_order_without_4f_moments": "antiferromagnetic"}, "notes_on_the_results": {"notes": ["With 2% less and more volume (steps of 0.02 in ln V), and the shape and atoms relaxed, in the same magnetic order, the pressure changes by +1.94 and −1.77 GPa, which is a bulk modulus of 92.5 GPa. Each 1% of volume changes a by 0.27% and c by 0.45%.", "The integral of the spin density's size, which is 0.43 μB per atom, changes by −4.64% when squeezed and by +4.48% when stretched, so d ln m/d ln V is 2.28."]}, "run_times": {"this_property": ["Our DFT code, r²SCAN relaxation in a fixed cell, 5 runs (10 atoms, 576 k-points, spin-polarised): from 18 s (1 step) to 27 s (2 steps) on 16 vCPUs, summing to 2.0 min."]}}